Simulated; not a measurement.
{"formula": "Mn(NO3)2", "space_group": "Pa-3", "property": "lattice thermal conductivity", "of": {"temperature_K": 600}, "method": {"name": "the phonons' Boltzmann equation with three-phonon, four-phonon and isotope scattering but none by spins, and wave-like tunnelling between branches, on forces from r²SCAN+U", "program": "The DFT code, phono3py 4.13 and FourPhonon 1.3, with our own scripts for the force constants", "known_error": "In our tests near 300 K, some in PBEsol, crystals that were too anharmonic for this method or had imaginary modes came out at 0.3 to 4 times the measured value."}, "notes": ["Wavevectors q are in the reciprocal axes of the conventional cell.", "The remaining notes are on the crystal's structure and ground state.", "In our tests on oxides of divalent Mn or Ni, the gap in r²SCAN with a U was mostly too narrow, by up to 1.8 eV.", "r²SCAN+U can choose the wrong magnetic order, or give one to a crystal that really has none."], "caution": "Some of these results are doubtful; see the notes after them.", "values": {"conductivity_W_per_m_K": null}, "structure": {"cell": {"a": 7.664}, "sites": [["Mn", "4a", 0, 0, 0], ["N", "8c", 0.3268, 0.3268, 0.3268], ["O", "24d", 0.0534, 0.7168, 0.3172]], "relaxed_in": "r²SCAN+U (U = 1.7 eV on Mn)", "starting_structure": "a measured one from the Crystallography Open Database"}, "ground_state": {"method": "r²SCAN+U", "program": "dft", "energy_above_hull_meV_per_atom": 0, "magnetic_order": "antiferromagnetic"}, "notes_on_the_results": {"notes": ["The conductivity isn't settled, since at 600 K the calculated widths of its phonons are on average 48.0% of their frequencies, counting none as over 100%, and we trust this perturbation theory only up to 8%. Without four-phonon scattering, whose calculated rates are unsure once they are so high, the mean width would be 8.6%. The fitted force constants give no imaginary phonon.", "The solution itself came to 1.01 W/(m K), as a mean over directions. That and the figures below may be far off, and count as no values. In our tests, crystals that were too anharmonic mostly came out at 0.4 to 0.9 times their measured conductivities, but CuI at 4 times. The force constants were fitted to the forces in 40 randomly displaced supercells, with Born charges found by perturbation theory with PBEsol+U, on the crystal as relaxed in that, with a U of 3.9 eV on Mn.", "The forces are those of the antiferromagnetic state that was calculated, at 0 K. Its spins then have less symmetry than the crystal, so the fit averages the force constants over their domains, and misses the harmonic forces by 0.3%. Heat that the spins carry is left out, and so is their scattering of phonons. That scattering would lower the lattice's part, above all where the spins are disordered. In our test at 300 K, MnF₂, MnO and MnTe, and NiO and Fe₂O₃ with a U, came out at 0.7 to 1.4 times their measured conductivities, but Cr₂O₃ at 3.4 times.", "The heat capacity is 2.72 MJ/(m³ K). In displacements as large as classical thermal motion's, the cubic forces are 17% of the harmonic ones. The strongest bonds set that figure, which says little of a loosely held atom. Over all the modes, most of which carry little heat, the phonons' widths are on average 48.0% of their frequencies, and would be 8.6% without four-phonon scattering. Four-phonon collisions make 79% of the scattering of those that carry the heat.", "Half of the heat is carried by phonons below 51 cm⁻¹, and nine tenths below 220, in a spectrum that reaches 1472 and whose widest gap runs from 293 to 744. Half is carried by free paths of over 0.27 nm, in modes that hold 1.8% of the heat capacity. Half is carried by phonons that are faster than 1.9 km/s, and half by those that live longer than 0.15 ps. These medians follow whichever modes still carry the heat, so more scattering can raise them.", "By frequency, in steps of 50 cm⁻¹ from zero, the shares of the heat are 47, 25, 8, 6, 8 and 3%, with 3% above 300. By branch, counted from the lowest at each wavevector, the first 6 carry 19, 10, 16, 2, 6 and 7%, and the other 102 together 41%.", "These are the 8 modes with the largest shares of the heat on this mesh of 125 wavevectors, each with its number of equivalent wavevectors, its frequency, speed and lifetime, and their joint share: branch 3 at q = (1/5, 0, 0), ×6, 33 cm⁻¹, 3.8 km/s, 0.53 ps, 10.5%; branch 1 at q = (1/5, 0, 0), ×6, 21 cm⁻¹, 2.1 km/s, 1.2 ps, 8.0%; branch 2 at q = (1/5, 1/5, 0), ×12, 30 cm⁻¹, 2.2 km/s, 0.38 ps, 4.6%; branch 3 at q = (1/5, 1/5, 0), ×12, 50 cm⁻¹, 3.3 km/s, 0.15 ps, 4.0%; branch 1 at q = (2/5, 0, 1/5), ×12, 34 cm⁻¹, 2.5 km/s, 0.27 ps, 3.2%; branch 5 at q = (2/5, 2/5, 1/5), ×24, 51 cm⁻¹, 1.9 km/s, 0.24 ps, 3.1%; branch 2 at q = (2/5, 1/5, 1/5), ×24, 38 cm⁻¹, 1.7 km/s, 0.28 ps, 2.8%; branch 1 at q = (2/5, 1/5, 1/5), ×24, 36 cm⁻¹, 2.1 km/s, 0.17 ps, 2.6%. The modes nearest Γ also stand for the longer waves that the mesh misses, so their shares, and those of the lowest frequencies, depend on the mesh. The four-phonon rates are sampled at random, so the lifetime and share of a mode that is scattered mostly that way can be far off.", "It would be 36% higher without four-phonon scattering, the same with one isotope of each element, and the same by relaxation times. Tunnelling between modes gives 94% of it, or 0.95 W/(m K), which is left out of the shares of the heat above. In grains of 100 nm, whose walls scatter every phonon, it is 1.01 W/(m K), or 100% as much. Of the heat in those grains, tunnelling aside, half is carried below 51 cm⁻¹ and nine tenths below 220, and the lowest three branches carry 44%. Tunnelling isn't calculated again for the mean values without four-phonon scattering, with one isotope of each element and in grains, but is held at 0.95 W/(m K).", "By the fitted force constants, the lowest optical mode at Γ is 56 cm⁻¹, with 46% of its kinetic energy on O and 45% on Mn; and the lowest mode of the waves that double the cell, at R, is 37 cm⁻¹, with 62% of its kinetic energy on O, 24% on Mn and 15% on N. Under 40 cm⁻¹ the fit can be off by tens of cm⁻¹, and can hide a weak instability.", "At 600 K its phonons are strongly damped. Heat then also shifts their frequencies, which is left out, and can change the value by a third or more. The widths and the four-phonon share may be too high, and the conductivity too low, since the crystal has stiff bonds, with phonons up to 1472 cm⁻¹, and where such bonds swing, as in a molecular ion, this method can overstate four-phonon scattering.", "A separate calculation of its harmonic spectrum, by frozen waves, found no imaginary mode at its own wavevectors.", "The remaining notes are on the crystal's structure and ground state.", "Its volume ends 6% larger than in the measured structure from which it began, which is beyond the usual error."]}, "run_times": {"this_property": ["Drawing of randomly displaced supercells: 3 s on 4 vCPUs (Intel Xeon).", "r²SCAN+U single point, 41 runs (spin-polarised): from 33 s (144 atoms, 2 k-points) to 5.3 min (144 atoms, 4 k-points) on 4 vCPUs, summing to 74 min.", "r²SCAN+U single point, 2 runs (4 k-points, spin-polarised): 3 s (108 atoms) and 4 s (180 atoms) on one H100 GPU.", "r²SCAN+U single point (180 atoms, 4 k-points, spin-polarised): 53 s on 16 vCPUs (Intel Xeon).", "PBEsol+U single point (36 atoms, 3×3×3 k-mesh, spin-polarised): 8 s on 16 vCPUs (AMD EPYC).", "PBEsol+U single point (36 atoms, 5×5×5 k-mesh, spin-polarised): 80 s on 4 vCPUs (Intel Xeon 6975P-C).", "PBEsol+U relaxation (36 atoms, 3×3×3 k-mesh, spin-polarised, 4 steps): 29 s on 4 vCPUs (AMD EPYC 9R14).", "PBEsol+U single point with band energies, 2 runs (36 atoms, 5×5×5 k-mesh, spin-polarised): 43 s (bands at 10 k-points) and 1.9 min (bands at 48 k-points) on 4 vCPUs.", "PBEsol+U DFPT permittivity and Born charges with their ground state (36 atoms, 32 k-points, spin-polarised): 89 s on one H100 GPU.", "phono3py and FourPhonon, phonon Boltzmann transport with three-phonon scattering and randomly sampled four-phonon processes, after a fit of force constants to given forces (36 atoms, 125 three-phonon q-points): 2.3 min on 16 vCPUs (AMD EPYC).", "Together these used 6.1 vCPU-hours and 96 s of an H100."]}}